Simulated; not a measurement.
{"material": "amorphous Si₅₁Al₄₉ oxynitride with 29% N", "family": "silicate glasses and oxynitrides", "design": {"base": "Si", "second": "Al", "second_percent": 49, "third": null, "third_percent": 0, "fourth": null, "fourth_percent": 0, "nitrogen": 29}, "nominal_atomic_percent": {"Al": 19.35, "N": 17.55, "O": 42.97, "Si": 20.14}, "method": "One cell of this glass, which learned potentials quenched from the melt and DFT then relaxed. One cell's values scatter about the glass's. Springs kept the hot anions from pairing. So fast a quench leaves more disorder than a real glass has, and the composition may really crystallise or unmix. VASP then calculated the cells in r²SCAN+rVV10 at one k-point, without spin. A cell counts as relaxed if no force is over 0.15 eV/Å. A learned potential proposes how the ions follow a strain or a field, and directions in which it slides are pinned. That can leave one cell's modulus a fifth too high. The moduli are Voigt's averages, an upper bound. Neighbours are counted within 1.32 times the cation's usual distance to its three nearest anions, and their means are over the cations. The mean bond length averages each kind of bond's median. The formation energy is from the elements' crystals and molecules, whose runs had their own cutoff and k-meshes, with no correction. The electrons' responses are plain r²SCAN's. The spectrum is of independent electrons on a finer mesh, with the empty bands raised by HSE06's shift. Tauc's line is fitted where α is 30,000 to 200,000 per cm, and no gap is given where it ends well below the cells' lowest transitions. The index is at 633 nm, from ε∞ in a finite field, with that spectrum's dispersion.", "check_against_measurements": {"summary": "Against measurements on dense films and bulk glasses of oxides and oxynitrides, this method's mean error, and its root-mean-square error in a change, were: density 1% low and 5% (45 cases); Young's modulus 18% low and 21% (29 cases); index 1% high and 3% (34 cases); dielectric constant κ 3% low and 37% (76 cases); Tauc gap 13% low and 23% (31 cases, and 1 with no value). Over amorphous materials of all sorts, they were 1% high and 2% for 50 bond lengths, and 1% high and 13% for 53 coordination numbers. No formation energy or thermal conductivity was compared.", "properties": {"density": {"bar": "met", "least_change_taken_as_resolved": "12%"}, "Young's modulus": {"bar": "missed, with an error in a change of 21% (23% among films), against a bar of 11% and 64% for predicting no change", "least_change_taken_as_resolved": "26%"}, "refractive index": {"bar": "missed, with an error in a change of 4.1% among films, against a bar of 3.5% and 19% for predicting no change", "least_change_taken_as_resolved": "7%"}, "dielectric constant κ": {"bar": "missed, with an error in a change of 37% (45% among films), against a bar of 15% and 90% for predicting no change", "least_change_taken_as_resolved": "45%"}, "Tauc gap": {"bar": "missed, with an error in a change of 23%, against a bar of 9% and 39% for predicting no change", "least_change_taken_as_resolved": "26%"}, "mean bond length": {"bar": "missed, with an error in a change of 2.7% among films, against a bar of 2% and 22% for predicting no change", "least_change_taken_as_resolved": "4%"}, "mean coordination number": {"bar": "missed, with an error in a change of 13% (15% among films), against a bar of 10% and 69% for predicting no change", "least_change_taken_as_resolved": "17%"}}}, "atoms_in_the_cell": {"Al": 20, "N": 18, "O": 43, "Si": 20}, "density_g_per_cm3": 2.876, "youngs_modulus_gpa": 149.614, "mean_coordination": 4.175, "mean_bond_length_angstrom": 1.757, "formation_energy_ev_per_atom": -2.471, "static_dielectric_constant": 6.938, "refractive_index": 1.725, "tauc_gap_ev": 5.691, "bulk_modulus_gpa": 107.689, "shear_modulus_gpa": 58.975, "electronic_dielectric_constant": 2.923, "hse06_gap_between_levels_at_gamma_ev": 4.719, "failures": [], "structure_from_the_learned_potential": {"cubic_cell_side_angstrom": 10.575, "positions_angstrom": {"Al": [[1.369, 5.746, 2.707], [8.688, 7.806, 2.564], [1.825, 8.073, 7.206], [10.405, 2.831, 7.215], [8.295, 1.731, 1.992], [3.514, 2.354, 1.096], [10.101, 6.666, 7.992], [4.222, 1.957, 6.819], [0.931, 8.345, 2.013], [10.082, 7.397, 5.268], [10.274, 9.271, 8.253], [6.734, 6.445, 1.635], [9.9, 6.945, 0.279], [5.769, 0.957, 0.062], [0.346, 3.386, 4.251], [7.217, 6.274, 9.178], [3.729, 9.85, 1.935], [9.812, 10.264, 1.388], [4.164, 1.648, 4.022], [7.154, 2.771, 7.615]], "N": [[8.561, 6.106, 1.787], [8.691, 0.176, 2.774], [9.784, 3.448, 5.633], [9.677, 8.492, 1.283], [9.027, 5.716, 9.343], [0.718, 1.639, 3.951], [1.672, 2.28, 1.367], [0.8, 7.293, 3.846], [1.023, 10.208, 1.794], [9.444, 1.323, 0.407], [4.915, 3.071, 10.557], [2.901, 7.743, 5.715], [5.824, 4.895, 1.943], [0.014, 8.173, 6.817], [0.832, 1.315, 6.801], [4.305, 5.351, 4.474], [6.991, 9.853, 4.749], [8.939, 2.79, 8.522]], "O": [[1.562, 9.671, 8.253], [10.527, 4.605, 2.929], [1.464, 9.839, 4.994], [6.898, 8.036, 2.571], [10.418, 3.724, 10.561], [2.711, 8.61, 2.921], [9.002, 8.386, 4.216], [4.23, 3.011, 2.805], [0.912, 6.684, 1.199], [3.232, 4.5, 9.158], [4.923, 0.901, 5.497], [3.084, 4.932, 6.746], [7.0, 1.48, 9.364], [5.086, 7.888, 4.198], [4.246, 8.485, 0.902], [1.104, 1.517, 9.414], [7.128, 1.335, 6.628], [7.281, 7.591, 8.046], [9.208, 10.555, 8.628], [4.827, 8.131, 8.909], [1.766, 4.455, 4.443], [10.176, 7.904, 9.339], [1.55, 6.511, 8.163], [5.772, 9.62, 7.087], [9.445, 6.032, 6.356], [7.651, 3.916, 0.099], [4.099, 0.709, 0.748], [6.607, 1.958, 1.44], [5.904, 5.135, 9.036], [8.413, 3.307, 2.643], [5.199, 10.197, 2.908], [8.297, 5.318, 4.283], [9.551, 0.071, 5.417], [3.04, 0.708, 3.099], [6.254, 9.855, 10.463], [0.868, 4.055, 7.946], [5.239, 3.015, 7.815], [6.5, 7.189, 0.057], [3.302, 1.105, 7.959], [2.991, 5.243, 2.149], [3.546, 2.794, 5.378], [5.286, 6.952, 6.589], [7.4, 4.248, 6.671]], "Si": [[5.819, 8.091, 7.612], [6.026, 9.027, 3.594], [3.133, 4.395, 5.252], [1.496, 1.036, 2.572], [9.036, 4.067, 9.751], [1.745, 0.751, 8.108], [0.458, 2.21, 0.176], [0.525, 0.591, 5.292], [2.026, 8.404, 4.397], [6.29, 3.55, 0.937], [2.137, 4.99, 8.061], [8.892, 4.817, 2.833], [8.658, 4.663, 5.765], [8.608, 10.047, 4.271], [5.409, 8.496, 10.398], [4.357, 4.752, 2.82], [6.319, 0.114, 6.027], [4.362, 6.94, 5.273], [8.635, 1.258, 9.382], [4.785, 4.01, 9.126]]}}, "structure_relaxed_by_dft": {"cubic_cell_side_angstrom": 10.563, "positions_angstrom": {"Al": [[1.366, 5.728, 2.705], [8.684, 7.793, 2.563], [1.825, 8.073, 7.202], [10.398, 2.824, 7.207], [8.272, 1.721, 1.99], [3.51, 2.349, 1.098], [10.096, 6.667, 7.981], [4.22, 1.951, 6.81], [0.932, 8.336, 1.996], [10.073, 7.388, 5.262], [10.259, 9.26, 8.249], [6.723, 6.441, 1.634], [9.884, 6.933, 0.279], [5.749, 0.969, 0.043], [0.351, 3.388, 4.248], [7.218, 6.275, 9.16], [3.736, 9.845, 1.936], [9.793, 10.246, 1.386], [4.159, 1.634, 4.012], [7.139, 2.767, 7.614]], "N": [[8.555, 6.096, 1.776], [8.666, 0.165, 2.767], [9.766, 3.44, 5.627], [9.668, 8.478, 1.279], [9.024, 5.705, 9.315], [0.722, 1.641, 3.948], [1.67, 2.287, 1.366], [0.796, 7.273, 3.838], [1.013, 10.203, 1.78], [9.424, 1.321, 0.411], [4.913, 3.06, 10.543], [2.896, 7.74, 5.707], [5.823, 4.886, 1.942], [0.014, 8.17, 6.811], [0.843, 1.309, 6.795], [4.316, 5.338, 4.474], [6.986, 9.814, 4.764], [8.939, 2.781, 8.508]], "O": [[1.564, 9.657, 8.258], [10.507, 4.591, 2.926], [1.458, 9.824, 4.985], [6.897, 8.024, 2.571], [10.4, 3.718, 10.555], [2.695, 8.608, 2.902], [8.996, 8.374, 4.212], [4.226, 2.998, 2.801], [0.907, 6.664, 1.197], [3.231, 4.504, 9.153], [4.904, 0.884, 5.482], [3.073, 4.931, 6.735], [6.983, 1.5, 9.337], [5.057, 7.877, 4.172], [4.27, 8.472, 0.923], [1.094, 1.513, 9.404], [7.114, 1.346, 6.606], [7.282, 7.598, 8.033], [9.18, 10.537, 8.613], [4.822, 8.115, 8.906], [1.768, 4.455, 4.431], [10.163, 7.895, 9.333], [1.543, 6.504, 8.15], [5.745, 9.622, 7.093], [9.442, 6.026, 6.353], [7.649, 3.908, 0.095], [4.088, 0.701, 0.738], [6.592, 1.945, 1.43], [5.905, 5.136, 9.033], [8.391, 3.297, 2.643], [5.203, 10.201, 2.913], [8.278, 5.315, 4.282], [9.534, 0.082, 5.408], [3.036, 0.7, 3.085], [6.259, 9.857, 10.438], [0.869, 4.039, 7.949], [5.229, 3.018, 7.804], [6.512, 7.189, 0.053], [3.31, 1.106, 7.968], [2.987, 5.235, 2.146], [3.544, 2.785, 5.368], [5.284, 6.952, 6.577], [7.398, 4.258, 6.693]], "Si": [[5.811, 8.088, 7.604], [6.019, 9.012, 3.593], [3.138, 4.388, 5.245], [1.491, 1.038, 2.564], [9.028, 4.06, 9.732], [1.749, 0.749, 8.107], [0.457, 2.205, 0.183], [0.527, 0.591, 5.285], [2.018, 8.388, 4.383], [6.286, 3.543, 0.936], [2.135, 4.983, 8.056], [8.872, 4.81, 2.827], [8.647, 4.664, 5.766], [8.593, 10.034, 4.268], [5.421, 8.49, 10.389], [4.356, 4.744, 2.817], [6.306, 0.114, 6.02], [4.353, 6.931, 5.263], [8.62, 1.258, 9.372], [4.785, 4.009, 9.118]]}}, "run_times": ["melt and quench on the learned potential PET-MAD-S 1.6 (with VASP's single points, to correct its pressure), 6 runs (99 to 101 atoms): 4,730 to 7,321 s each on 4 vCPUs (AMD EPYC).", "r²SCAN+rVV10 relaxation in VASP, 6 runs (99 to 101 atoms): 180 to 434 s each on 16 vCPUs (AMD EPYC, Intel Xeon).", "r²SCAN response to a field in VASP, 4 runs (99 to 101 atoms): 401 to 999 s each on 16 vCPUs (AMD EPYC, Intel Xeon).", "r²SCAN+rVV10 force constants in VASP, 4 runs (99 to 101 atoms): 348 to 660 s each on 16 vCPUs (AMD EPYC, Intel Xeon).", "r²SCAN+rVV10 elastic constants in VASP, 6 runs (99 to 101 atoms): 532 to 988 s each on 16 vCPUs (AMD EPYC, Intel Xeon).", "HSE06 levels in VASP, 4 runs (99 to 101 atoms): 73 to 127 s each on 16 vCPUs (AMD EPYC, Intel Xeon).", "r²SCAN optical spectrum in VASP, 4 runs (99 to 101 atoms): 470 to 694 s each on 16 vCPUs (AMD EPYC)."]}